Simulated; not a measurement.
{"formula": "HfTa3Mn4", "space_group": "P4/mmm", "property": "plasma frequency and Fermi velocity", "method": {"name": "r²SCAN", "program": "The DFT code and BoltzTraP2 26.3.1", "known_error": "In our tests on 28 metals, its plasma frequencies missed the measured ones by 13% in the median and were mostly too high, most of all in the magnets Fe and FeSn, at 1.7 and 2.6 times the measured."}, "notes": ["BoltzTraP2 interpolated the bands from 1088 irreducible k-points. The sums over the Fermi surface are at 300 K, without spin–orbit coupling. The plasma frequency is Drude's, unscreened. All electrons are taken to have one mean free path λ, which isn't calculated. Correlations that make electrons heavier are left out.", "These are the figures of the magnetic order that is given, and can change much with that order."], "caution": "The crystal's structure or ground state is in some doubt; see the notes after the results.", "structure": {"cell": {"a": 3.064, "c": 12.305}, "sites": [["Hf", "1a", 0, 0, 0], ["Ta", "1b", 0, 0, 0.5], ["Ta", "2g", 0, 0, 0.2519], ["Mn", "2h", 0.5, 0.5, 0.1341], ["Mn", "2h", 0.5, 0.5, 0.3779]], "relaxed_in": "r²SCAN", "starting_structure": "a calculated one from the Alexandria database"}, "values": {"plasma_frequency_eV": 4.53, "rms_fermi_velocity_1e5_m_per_s": 4.3, "resistivity_times_mean_free_path_1e-16_ohm_m2": 13.3, "lowest_plasma_frequency_eV": 4.09, "highest_plasma_frequency_eV": 4.74, "resistivity_times_mean_free_path_along_best_axis_1e-16_ohm_m2": 12.3, "resistivity_times_mean_free_path_along_worst_axis_1e-16_ohm_m2": 15.9, "spin_polarisation_of_current_percent": 0}, "ground_state": {"method": "r²SCAN", "program": "dft", "energy_above_hull_meV_per_atom": 49, "magnetic_order": "ferromagnetic", "kind_of_order_is_decided_in_this_method": false}, "notes_on_the_results": {"notes": ["The plasma frequency is 4.74 eV in the ab plane and 4.09 along c, with a root mean square of 4.53.", "The resistivity times λ is 12.3 × 10⁻¹⁶ Ω m² in the ab plane and 15.9 along c, with a harmonic mean of 13.3.", "The mean plasma frequency is 3.21 eV for the majority spin and 3.20 eV for the minority spin, which add in squares. In these sums the two spins have 0.14 and 0.47 states per eV and atom, with root-mean-square velocities of 6.34 and 3.46 × 10⁵ m/s. With one relaxation time, the current's spin polarisation is 0%.", "The remaining notes are on the crystal's structure and ground state.", "The magnetic order is undecided, since the lowest states are too close to rank with confidence. DFT often gives a metal weak moments that the real one lacks, so this one's may not be real."]}, "run_times": {"this_property": ["r²SCAN single point with band energies, 8 runs (8 atoms, 768 k-points, spin-polarised): from 16 s (bands at 180 k-points) to 33 s (bands at 320 k-points) on 16 vCPUs, summing to 3.3 min.", "BoltzTraP2, band interpolation and Boltzmann transport, 4 runs (8 atoms, 17 bands): from 9 s (84 irreducible k-points) to 20 s (1,088 irreducible k-points) on 4 vCPUs (AMD EPYC), summing to 50 s.", "Together these used 56 vCPU-minutes."]}}